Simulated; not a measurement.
{"formula": "CeAg2SnBr8", "space_group": "P2/m", "property": "magnetic ground state among collinear orders", "method": {"name": "r²SCAN+rVV10", "program": "dft", "known_error": "On compounds of Ce, Yb and the actinides in our tests, it told rightly whether a magnet has a net moment or is an antiferromagnet in 29 of 41, and gave moments to 30 of 43 that have no magnetic order. Its competing phases and elements may have used any of our builds. Put on one zero, their energies agreed within 0.13 meV per atom in nine of ten, but about one magnetic run in fifty ended in another state."}, "notes": ["The moments are spins alone, and a site's is that within a sphere whose radius is about 0.4 of its atom's shortest bond.", "The values with spin–orbit coupling rest on a further run, with no atom moved and the spins started along c. All the others leave it out. A small change in Ce's spin doesn't show that the coupling matters little.", "The polarisation is averaged over about 0.1 eV.", "r²SCAN leaves the 4f electron of trivalent Ce at the Fermi level, which can make an insulator a metal. A partly filled 4f shell has several states in r²SCAN, and a calculation can end in one that is up to 0.1 eV per atom above the lowest.", "Without a U, r²SCAN+rVV10 can turn an insulating oxide or halide with moments into a metal.", "r²SCAN+rVV10 can give a metal moments that are too large, or that the real one lacks, and can choose the wrong order.", "The moment on Ce is the spin alone, without the orbital moment, which opposes the spin and is usually larger."], "caution": "Some of these results are doubtful; see the notes after them.", "values": {"magnetic_order": "ferromagnetic", "kind_of_order_is_decided_in_this_method": false, "net_moment_μB_per_formula_unit": 0.77, "magnetisation_T": 0.024, "site_moments_μB": {"Ce": 0.8}, "spin_polarisation_at_fermi_level_percent": 61, "with_spin_orbit": {"sizes_of_spin_moments_μB": {"Ce": 0.76}, "net_spin_moment_μB_per_formula_unit": 0.73}, "without_it_on_the_same_k_points": {"sizes_of_spin_moments_μB": {"Ce": 0.78}, "net_spin_moment_μB_per_formula_unit": 0.76}, "list_of_orders": [{"order": "spins opposed in none of the Ce–Ce pairs at 6.47 Å, all at 6.82 Å and none at 8.45 Å", "energy_meV_per_magnetic_atom": -0.1}, {"order": "spins opposed in all of the Ce–Ce pairs at 6.47 Å, all at 6.82 Å and all at 8.45 Å", "energy_meV_per_magnetic_atom": -0.1}, {"order": "spins opposed in half of the Ce–Ce pairs at 6.47 Å, none at 6.82 Å and all at 8.45 Å", "energy_meV_per_magnetic_atom": -0.1}, {"order": "spins opposed in all of the Ce–Ce pairs at 6.47 Å, all at 6.82 Å and none at 8.45 Å", "energy_meV_per_magnetic_atom": 0.0}, {"order": "parallel spins", "energy_meV_per_magnetic_atom": 0}]}, "structure": {"cell": {"a": 6.472, "b": 8.454, "c": 6.824, "beta": 93.1}, "sites": [["Ag", "2i", 0, 0.2558, 0], ["Ce", "1g", 0.5, 0, 0.5], ["Sn", "1h", 0.5, 0.5, 0.5], ["Br", "2m", 0.2361, 0, 0.1538], ["Br", "2n", 0.2302, 0.5, 0.168], ["Br", "4o", 0.2584, 0.2515, 0.6616]], "relaxed_in": "r²SCAN+rVV10", "starting_structure": "a calculated one from the Alexandria database"}, "ground_state": {"method": "r²SCAN+rVV10", "program": "dft", "energy_above_hull_meV_per_atom": 74}, "notes_on_the_results": {"notes": ["By their coarse meshes of k-points, the list's energies can be several meV off.", "The magnetic order is undecided, since the lowest states are too close to rank with confidence. One of them has opposed spins and no net moment, and the values are for another.", "No state is clearly lower than this one, of those found from 14 collinear starts. The list's distances and energies, per Ce, are from rougher runs with fewer k-points, on the structure relaxed from parallel spins. With the full k-points, and relaxed only where that promised a gain, the best other state lies 0.1 meV per Ce lower. That is so slight that parallel spins are shown by convention. The list leaves out further states, from 0.0 up.", "The ground state's Fermi level lies about 0.3 eV below a gap of about 0.6 eV, with 1 hole between them for every 12 atoms. It isn't a half-metal: the majority spin has a gap of 0.66 eV, but the Fermi level lies 0.27 eV below it."]}}